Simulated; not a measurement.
{"formula": "ErI2Br", "space_group": "C2/m", "property": "relaxed structure and formation energy", "method": {"name": "r²SCAN+rVV10", "program": "our DFT code", "known_error": "On layered crystals in our tests, it missed measured formation enthalpies by 0.08 eV per atom and volumes by 1.9% on average. Its competing phases and elements may have used any of our builds. Put on one zero, their energies agreed within 0.13 meV per atom in nine of ten, but about one magnetic run in fifty ended in another state."}, "notes": ["A learned potential took the relaxation's first steps, and DFT finished it. No distortion of lower symmetry was looked for, except any that an order of spins or orbitals brings, so the crystal may be unstable against one.", "The values with spin–orbit coupling rest on a further run, with no atom moved. All the others leave it out. In our tests on six compounds, our DFT code and VASP differed by 0.01 eV per atom on average in the coupling's effect on the formation energy.", "The hull is built from a list of measured and predicted phases of these elements, in the same method. Most of those were relaxed by a learned potential and then loosely by DFT, which in a few left the potential's cell as it was.", "Our list of phases has no other structure of this formula, so none was compared.", "Er is calculated as trivalent, with its 4f electrons held in the core, so their moment and levels are left out. Its PAW file is pslibrary's, regenerated with an added f projector that was set by agreement with VASP.", "Holding 4f in the core leaves false steps in formation energy from one lanthanide to the next. The energy above the hull mostly cancels these steps. A frozen 4f shell overstates the lanthanides' contraction. In our r²SCAN tests against measured cells, insulators' volumes were typically 2% too large with Pr or Nd and 1 to 2% too small with Dy to Tm, against 0.5% too large with Y, La or Lu.", "The gap in r²SCAN+rVV10 is usually too narrow, but the 4f levels that are left out, above all Pr's and Tb's, can really lie inside a wide gap, and make the real one narrower still.", "With spin–orbit coupling a gap in r²SCAN+rVV10 is usually too narrow, so it needn't be nearer the real one than the gap without.", "Its values with spin–orbit coupling are our DFT code's without it, plus the changes that VASP finds in r²SCAN, since our DFT code can't add it with our PAW files that hold 4f electrons in the core."], "values": {"formation_energy_eV_per_atom": -1.769, "energy_above_hull_meV_per_atom": 9, "band_gap_eV": 3.16, "gap_is_direct": false, "least_direct_gap_eV": 3.2, "density_g_per_cm3": 5.26, "volume_Å3_per_atom": 39.56, "magnetic_order_without_4f_moments": "none", "formation_energy_with_spin_orbit_eV_per_atom": -1.75, "band_gap_with_spin_orbit_eV": 3.02, "least_direct_gap_with_spin_orbit_eV": 3.06, "dimensions_of_bonding": 2, "is_polar": false, "nearest_neighbours_Å": {"Er–Br": 2.77, "Er–I": 2.99}, "neighbours": {"Er": "2 Br at 2.77 Å and 4 I at 2.99 Å [ErBr₂I₄ octahedron, angles 86 to 93°]", "I": "2 Er at 2.99 Å (91° apart)", "Br": "2 Er at 2.77 Å (94° apart)"}, "lowest_mixture_of_other_formulas": [{"formula": "ErI3", "space_group": "R-3", "share_of_atoms": 0.667, "formation_energy_eV_per_atom": -1.603, "structure_is_by_analogy": true}, {"formula": "ErBr3", "space_group": "C2/m", "share_of_atoms": 0.333, "formation_energy_eV_per_atom": -2.126, "structure_is_by_analogy": true}], "energy_above_that_mixture_meV_per_atom": 9}, "structure": {"cell": {"a": 7.39, "b": 12.429, "c": 7.287, "beta": 108.99}, "sites": [["Er", "4g", 0, 0.1628, 0], ["I", "8j", 0.2489, 0.1691, 0.7485], ["Br", "4i", 0.2142, 0, 0.2295]], "relaxed_in": "r²SCAN+rVV10", "before_relaxation": {"source": "a calculated one, made by putting other elements into a structure from the Materials Project or the Crystallography Open Database and relaxing it with the learned potential PET-OMat", "space_group": "C2/m", "cell": {"a": 7.724, "b": 12.674, "c": 8.252, "beta": 107.58}, "sites": [["Er", "4g", 0, 0.164, 0], ["I", "8j", 0.244, 0.1784, 0.7746], ["Br", "4i", 0.1918, 0, 0.2006]]}}, "notes_on_the_results": {"notes": ["Through its 4 I and 2 Br, Er shares edges with 3 Er.", "The strongest bonds, judged by their lengths, form layers, and the shortest contact between those is I–I at 4.15 Å.", "The formation energy is relative to hcp Er (taken without spin, though weak 5d moments would lower that metal by about 20 meV per atom in r²SCAN with 4f frozen), solid I₂ and solid Br₂.", "No moments survive from a start with parallel spins.", "The band gap is indirect, from the zone-boundary point k = (0, 1, 0) to the zone-boundary point k = (0.5, 0.5, −0.5). The least direct gap lies at the zone-boundary point k = (0, 1, 0). Here k is in the reciprocal axes of the conventional cell.", "In VASP's r²SCAN, the gap with spin–orbit coupling is 3.06 eV, against 3.19 eV without it. Its band edges weren't searched for again with spin–orbit coupling, so its gap with that may be too wide."]}, "run_times": {"relaxation_and_ground_state": ["Our DFT code, r²SCAN+rVV10 single point (8 atoms, 3×3×3 k-mesh, spin-polarised): 23 s on 4 vCPUs (Intel Xeon).", "Our DFT code, r²SCAN+rVV10 relaxation, 2 runs (8 atoms): 14 s (30 k-points, 2 steps) and 45 s (3×3×3 k-mesh, 8 steps) on 4 vCPUs (Intel Xeon).", "Our DFT code, r²SCAN+rVV10 relaxation (8 atoms, 5×5×5 k-mesh, 2 steps): 4 s on 16 vCPUs (AMD EPYC).", "Our DFT code, r²SCAN+rVV10 single point with band energies (8 atoms, 30 k-points, bands at 80 k-points): 10 s on 16 vCPUs (Intel Xeon).", "Our DFT code, r²SCAN+rVV10 single point with band energies, 2 runs (8 atoms, 30 k-points): 14 s (bands at 17 k-points) and 24 s (bands at 30 k-points) on 4 vCPUs (Intel Xeon)."]}}